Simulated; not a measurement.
{"formula": "Cu2SiSe2S", "space_group": "Cmc2_1", "property": "band gap under pressure", "method": {"name": "r²SCAN, from cells of slightly less and more volume with the shape and atoms relaxed, at 0 K", "program": "dft", "known_error": "In our tests of r²SCAN on nine mostly stiff crystals without moments, the gap's dE/d ln V was on average 1.0 eV from the measured one and its dE/dP 7 meV per GPa, though a soft crystal's error per GPa can be many times that."}, "notes": ["The remaining notes are on the crystal's structure and ground state.", "r²SCAN puts Cu's and Ag's filled d levels too high, so such a compound's gap is typically 0.6 to 1.1 eV too narrow, and can close."], "caution": "The crystal's structure or ground state is in some doubt; see the notes after the results.", "structure": {"cell": {"a": 11.426, "b": 6.575, "c": 6.225}, "sites": [["Cu", "8b", 0.1508, 0.1731, 0], ["Si", "4a", 0, 0.3394, 0.4855], ["Se", "8b", 0.1636, 0.1768, 0.3826], ["S", "4a", 0, 0.3485, 0.8521]], "relaxed_in": "r²SCAN", "starting_structure": "a calculated one, made by putting other elements into a structure from the Materials Project or the Crystallography Open Database and relaxing it with the learned potential PET-OMat"}, "values": {"gap_slope_with_pressure_meV_per_GPa": 62.5, "gap_slope_with_log_volume_eV": -4.8, "least_direct_gap_slope_with_log_volume_eV": -4.87, "hydrostatic_bulk_modulus_GPa": 76.8}, "ground_state": {"method": "r²SCAN", "program": "dft", "energy_above_hull_meV_per_atom": 32, "band_gap_eV": 1.11, "magnetic_order": "none"}, "notes_on_the_results": {"notes": ["With 2% less and more volume (steps of 0.02 in ln V), and the shape and atoms relaxed, the pressure changes by +1.61 and −1.46 GPa, which is a bulk modulus of 76.8 GPa. Each 1% of volume changes a by 0.37%, b by 0.34% and c by 0.30%.", "The r²SCAN gap changes by +95 meV when squeezed and by −97 meV when stretched, so dE/d ln V is −4.80 eV and dE/dP is 62.5 meV per GPa.", "The least direct gap changes by +100 meV when squeezed and by −95 meV when stretched, so its dE/d ln V is −4.87 eV and its dE/dP is 63.4 meV per GPa.", "The remaining notes are on the crystal's structure and ground state.", "Another structure of this formula, one from our own calculations in space group Cc, lies 22 meV per atom below the crystal."]}, "run_times": {"this_property": ["r²SCAN relaxation in a fixed cell, 6 runs (12 atoms, 180 k-points): from 15 s (3 steps) to 38 s (5 steps) on 16 vCPUs (AMD EPYC), summing to 2.3 min.", "r²SCAN single point with band energies, 3 runs (12 atoms, bands at 37 k-points): from 19 s (48 k-points) to 20 s (36 k-points) on 4 vCPUs (AMD EPYC), summing to 59 s.", "Together these used 41 vCPU-minutes."]}}